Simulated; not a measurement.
{"material": "amorphous SiO₂/largely crystalline HfO₂ with an oxide layer of 75% Al and 25% W", "family": "dipole layers between amorphous silica and largely crystalline hafnia", "design": {"dopant": "W", "codopant": "Al", "share": 75}, "added_cations_1e14_per_cm2": {"Al": 5.44, "W": 1.81}, "method": "Learned potentials made this structure. NEP89 quenched the two films, and PET-MAD relaxed them, and then, with every mass set to 25 u, melted the middle of the stack at 5000 K, held it at 3200 K for 4.5 ps, cooled it to 1400 K in 9 ps and then to 100 K, and relaxed it. r²SCAN at 500 eV (PAW, Γ point, dipole correction) then relaxed it for up to 12 steps, towards 0.12 eV/Å. Atoms tagged 0 stayed where the potentials put them, and those tagged 2 moved as one body. The undoped stacks' and crystalline oxides' values were calculated beforehand in the DFT code, with the same PAW files. A threshold shift is the vacuum step of a blank, which is the same stack with a layer of HfO₂, less this stack's.", "check_against_measurements": "This method missed its check: for six elements, differences between mean shifts were 0.32 V off, where 0.25 was allowed and predicting no change gives 0.44. That supports a large change's direction, and not its size. The other quantities are unchecked. Measured with Al alone, in other stacks: +40 mV for each 10¹⁴/cm² (Suarez-Segovia et al., IEEE Electron Device Letters), and +0.12 V for 0.56 nm of its oxide (Zheng et al., IEEE Transactions on Electron Devices, 2022). No measured shift was compared for W.", "limits": "There is no silicon channel, gate metal or fixed charge, and the layer was put at the interface by hand. The potentials have no explicit long-range electrostatics. PET-MAD's energies favour large dipoles more than r²SCAN's do, so it probably exaggerates differences between layers. The slab's free faces can set its gap. The melt's height is fixed by an assumed volume for each oxide, which the added thickness mostly repeats.", "note": "This is one small glass. Its step scatters from glass to glass by 0.6 to 1.2 V, depending on the layer, so only the mean of many is a prediction. A state's shares are as the DFT code divides it among the atoms, and another division would give other shares.", "zero_of_the_shifts": "The blank only adds HfO₂ to HfO₂, which should shift nothing, yet its vacuum step lies 0.26 ± 0.05 V from that of the stack with no layer, for an unknown cause. So the zero of these shifts is unsure by about that much, and those from the blank were mostly more negative than the measured ones.", "threshold_shift_of_all_cells_V": {"mean": 0.065, "standard_error": 0.077, "cells": 125, "mean_from_the_stack_with_no_layer": 0.329}, "r2SCAN": {"vacuum_step_hafnia_less_silica_eV": -1.123, "slab_gap_eV": 3.221, "highest_filled_state_shares": {"Si": 0.0, "O": 0.95, "Hf": 0.04, "W": 0.0, "Al": 0.0}, "lowest_empty_state_shares": {"Si": 0.01, "O": 0.4, "Hf": 0.02, "W": 0.56, "Al": 0.01}, "threshold_shift_V": -0.504, "largest_force_left_eV_per_angstrom": 0.095, "dopants": {"Al": {"effective_coordination_number": 4.4, "oxygen_bond_angstrom": 1.828, "share_of_its_oxygens_on_Si": 0.27, "share_of_its_oxygens_on_Hf": 0.68}, "W": {"effective_coordination_number": 4.61, "oxygen_bond_angstrom": 1.826, "share_of_its_oxygens_on_Si": 0.33, "share_of_its_oxygens_on_Hf": 0.44}}, "Si_O_Si_bridges": 42, "oxygens_on_one_Si": 12, "O_O_bonds": 0}, "structure_from_the_learned_potentials": {"cell_angstrom": [10.5, 10.5, 29.0], "elements": "Si Si O O Si O O Si O Si Si Si O O O O Si Si O O O O Si O O O O O Si O Si O O O O O Si O Si O Si O O O O O O O O O Si O Si Si Si Si O Si O O O O O Si Si O O O O O O Si O O O O O O Hf O O O O O Hf O O Hf O Hf O O Hf O O O Hf Hf O Hf Hf O O Hf O O O O Hf Hf O Hf Hf Hf O O O O Hf O O O O O O O Hf O Hf Hf O O Hf O O O O Hf Hf Hf O Hf O O O O W O O O Al O O Al O W O Al Al O O Al O O Al O O", "tags": "10011110111001011101001010100101101010011100011111101000111000010011101011221221211222222111112112122221121222212121111222111111212221212121112211111111111111111111111", "positions_angstrom": [[8.386, 4.69, 14.016], [10.06, 7.42, 6.292], [2.42, 7.739, 7.43], [3.668, 8.259, 9.809], [2.939, 9.765, 16.304], [0.642, 3.4, 9.495], [6.168, 5.777, 9.946], [6.4, 3.985, 6.838], [6.0, 0.105, 10.885], [2.786, 1.608, 11.882], [8.19, 2.385, 11.211], [7.18, 6.887, 5.985], [9.618, 8.591, 7.343], [4.399, 1.963, 11.81], [2.889, 2.609, 8.354], [0.571, 9.566, 10.106], [0.548, 3.518, 11.113], [7.472, 4.863, 9.537], [6.654, 5.325, 5.895], [0.364, 5.095, 11.459], [2.307, 5.9, 5.634], [6.117, 7.909, 5.255], [4.91, 5.286, 10.829], [0.992, 3.598, 6.828], [4.14, 4.17, 9.99], [8.722, 7.001, 5.426], [9.722, 7.544, 11.467], [6.251, 1.048, 8.402], [8.091, 9.01, 7.708], [5.374, 4.558, 12.218], [3.432, 8.661, 8.28], [2.33, 0.845, 10.53], [2.648, 0.699, 13.208], [0.709, 1.144, 8.276], [7.394, 3.582, 10.501], [4.889, 4.062, 7.408], [9.482, 5.952, 11.361], [2.571, 5.163, 8.109], [4.986, 8.916, 5.88], [1.747, 7.803, 11.601], [1.56, 0.125, 9.294], [0.172, 9.529, 12.904], [0.806, 8.001, 5.388], [0.138, 6.085, 7.052], [6.625, 2.439, 6.257], [9.167, 3.376, 14.474], [8.276, 1.18, 10.148], [8.488, 5.235, 12.478], [7.126, 1.938, 12.391], [8.793, 5.702, 9.902], [3.325, 7.854, 11.337], [2.778, 10.134, 8.273], [0.399, 8.698, 11.537], [1.266, 2.675, 8.163], [3.678, 4.028, 8.474], [6.469, 0.862, 6.777], [3.911, 6.358, 11.428], [5.735, 1.1, 12.142], [9.702, 2.734, 11.632], [7.447, 4.266, 8.037], [7.717, 10.283, 6.721], [4.834, 8.659, 7.486], [3.55, 8.438, 5.193], [7.019, 0.303, 9.641], [1.484, 5.181, 6.883], [7.299, 7.582, 7.471], [1.853, 2.95, 11.9], [7.695, 9.407, 9.209], [7.111, 0.374, 16.148], [5.354, 0.035, 5.852], [3.996, 8.744, 12.467], [2.321, 7.546, 5.815], [2.751, 0.77, 20.145], [6.028, 2.914, 18.383], [3.75, 4.412, 23.756], [6.195, 7.906, 23.804], [7.967, 1.04, 20.109], [6.515, 6.154, 21.991], [7.632, 0.906, 22.271], [3.173, 9.346, 17.847], [3.794, 6.151, 21.795], [9.848, 8.537, 15.669], [2.454, 6.462, 18.346], [9.048, 9.654, 21.794], [7.632, 4.406, 22.277], [9.002, 7.907, 23.752], [3.748, 0.907, 23.746], [2.383, 7.904, 22.273], [6.19, 0.902, 23.796], [1.253, 4.805, 18.13], [0.727, 9.48, 18.481], [8.584, 2.362, 17.767], [9.563, 9.667, 19.771], [8.03, 5.973, 18.113], [8.996, 0.908, 23.748], [9.892, 0.519, 15.578], [9.219, 6.752, 16.508], [10.296, 6.154, 23.38], [2.672, 8.058, 20.188], [2.383, 4.406, 22.278], [5.048, 9.652, 23.375], [6.514, 2.656, 21.989], [1.268, 9.655, 21.993], [9.963, 2.634, 16.145], [0.643, 2.596, 18.043], [6.194, 4.401, 23.807], [10.322, 4.656, 16.659], [9.042, 2.66, 21.795], [5.045, 6.153, 23.383], [2.38, 0.906, 22.276], [3.793, 2.662, 21.797], [9.287, 6.197, 19.742], [7.635, 7.904, 22.277], [4.303, 2.728, 19.729], [1.264, 6.154, 21.986], [10.475, 7.843, 20.214], [6.809, 4.262, 14.48], [5.167, 7.831, 19.935], [9.418, 2.68, 19.598], [9.0, 4.412, 23.753], [3.796, 9.652, 21.791], [1.263, 2.655, 21.986], [5.281, 0.924, 19.823], [4.337, 9.739, 15.432], [2.682, 4.33, 19.939], [0.03, 0.984, 19.939], [1.59, 0.84, 18.563], [7.673, 8.123, 16.7], [10.295, 9.654, 23.382], [3.971, 6.131, 19.677], [0.945, 7.902, 23.803], [0.939, 0.906, 23.805], [5.045, 2.655, 23.382], [5.532, 5.99, 18.229], [0.943, 4.402, 23.803], [7.915, 4.357, 20.083], [3.752, 7.905, 23.745], [4.256, 9.61, 19.671], [10.294, 2.655, 23.38], [6.638, 7.72, 18.416], [5.213, 4.49, 20.15], [6.887, 0.972, 18.38], [6.519, 9.653, 21.983], [9.042, 6.156, 21.795], [8.577, 10.083, 18.107], [8.644, 6.008, 14.848], [3.028, 2.646, 16.179], [0.086, 6.708, 18.086], [4.67, 1.848, 15.818], [2.246, 0.733, 16.487], [8.592, 9.776, 16.348], [3.277, 2.151, 18.061], [10.44, 4.51, 19.692], [1.354, 7.838, 18.971], [2.894, 4.267, 16.933], [5.129, 4.757, 14.004], [5.869, 9.621, 18.277], [5.637, 0.49, 15.288], [0.3, 9.668, 14.662], [1.431, 2.694, 15.347], [7.927, 7.922, 19.999], [3.629, 9.845, 13.705], [4.855, 6.37, 14.466], [3.772, 3.764, 14.584], [6.534, 4.573, 18.902], [2.026, 9.177, 15.065], [5.434, 0.299, 13.533]]}, "structure_after_r2SCAN": {"cell_angstrom": [10.5, 10.5, 29.0], "elements": "Si Si O O Si O O Si O Si Si Si O O O O Si Si O O O O Si O O O O O Si O Si O O O O O Si O Si O Si O O O O O O O O O Si O Si Si Si Si O Si O O O O O Si Si O O O O O O Si O O O O O O Hf O O O O O Hf O O Hf O Hf O O Hf O O O Hf Hf O Hf Hf O O Hf O O O O Hf Hf O Hf Hf Hf O O O O Hf O O O O O O O Hf O Hf Hf O O Hf O O O O Hf Hf Hf O Hf O O O O W O O O Al O O Al O W O Al Al O O Al O O Al O O", "tags": "10011110111001011101001010100101101010011100011111101000111000010011101011221221211222222111112112122221121222212121111222111111212221212121112211111111111111111111111", "positions_angstrom": [[8.605, 5.02, 13.971], [10.06, 7.42, 6.292], [2.42, 7.739, 7.43], [3.701, 8.273, 9.801], [3.257, 10.162, 16.249], [0.645, 3.438, 9.464], [6.203, 5.869, 9.82], [6.4, 3.985, 6.838], [6.098, 0.186, 10.872], [2.88, 1.734, 11.811], [8.293, 2.492, 11.156], [7.18, 6.887, 5.985], [9.618, 8.591, 7.343], [4.489, 2.093, 11.677], [2.889, 2.609, 8.354], [0.652, 9.594, 10.088], [0.61, 3.612, 11.076], [7.542, 4.984, 9.48], [6.654, 5.325, 5.895], [0.411, 5.199, 11.353], [2.307, 5.9, 5.634], [6.117, 7.909, 5.255], [4.988, 5.386, 10.761], [0.992, 3.598, 6.828], [4.162, 4.266, 9.975], [8.722, 7.001, 5.426], [9.826, 7.678, 11.454], [6.251, 1.048, 8.402], [8.091, 9.01, 7.708], [5.627, 4.692, 12.102], [3.432, 8.661, 8.28], [2.371, 0.923, 10.505], [2.798, 0.867, 13.166], [0.709, 1.144, 8.276], [7.56, 3.737, 10.48], [4.889, 4.062, 7.408], [9.559, 6.103, 11.266], [2.571, 5.163, 8.109], [4.986, 8.916, 5.88], [1.85, 7.869, 11.648], [1.6, 0.167, 9.292], [0.364, 9.722, 12.847], [0.806, 8.001, 5.388], [0.138, 6.085, 7.052], [6.625, 2.439, 6.257], [9.426, 3.729, 14.41], [8.336, 1.295, 10.072], [8.566, 5.449, 12.402], [7.214, 2.08, 12.321], [8.838, 5.886, 9.81], [3.423, 7.944, 11.363], [2.778, 10.134, 8.273], [0.524, 8.796, 11.542], [1.266, 2.675, 8.163], [3.678, 4.028, 8.474], [6.469, 0.862, 6.777], [4.031, 6.447, 11.459], [5.827, 1.256, 12.055], [9.797, 2.802, 11.629], [7.447, 4.266, 8.037], [7.717, 10.283, 6.721], [4.834, 8.659, 7.486], [3.55, 8.438, 5.193], [7.094, 0.362, 9.621], [1.484, 5.181, 6.883], [7.299, 7.582, 7.471], [1.949, 3.078, 11.821], [7.748, 9.448, 9.209], [7.449, 0.78, 15.975], [5.354, 0.035, 5.852], [4.099, 8.91, 12.426], [2.321, 7.546, 5.815], [3.178, 1.248, 20.019], [6.441, 3.425, 18.217], [4.202, 4.902, 23.611], [6.648, 8.397, 23.659], [8.386, 1.524, 19.958], [6.967, 6.645, 21.847], [8.084, 1.397, 22.126], [3.539, 9.832, 17.799], [4.246, 6.642, 21.65], [10.202, 8.924, 15.57], [2.834, 6.941, 18.203], [9.501, 10.144, 21.65], [8.085, 4.896, 22.133], [9.455, 8.397, 23.607], [4.201, 1.398, 23.602], [2.836, 8.394, 22.128], [6.642, 1.392, 23.652], [1.65, 5.273, 17.965], [1.111, 9.941, 18.339], [8.99, 2.809, 17.641], [9.957, 10.119, 19.614], [8.39, 6.404, 17.986], [9.449, 1.399, 23.603], [10.25, 0.913, 15.444], [9.57, 7.141, 16.36], [10.749, 6.644, 23.236], [3.09, 8.525, 20.047], [2.836, 4.896, 22.133], [5.501, 10.143, 23.23], [6.966, 3.147, 21.844], [1.721, 10.145, 21.848], [10.337, 3.04, 16.029], [1.042, 3.058, 17.93], [6.646, 4.892, 23.662], [10.699, 5.093, 16.512], [9.495, 3.15, 21.65], [5.498, 6.643, 23.238], [2.832, 1.397, 22.131], [4.246, 3.153, 21.652], [9.701, 6.662, 19.599], [8.087, 8.394, 22.132], [4.738, 3.245, 19.577], [1.717, 6.644, 21.841], [10.899, 8.302, 20.082], [7.048, 4.617, 14.49], [5.585, 8.319, 19.808], [9.849, 3.148, 19.471], [9.453, 4.902, 23.608], [4.249, 10.142, 21.646], [1.716, 3.145, 21.841], [5.709, 1.438, 19.68], [4.648, 10.042, 15.403], [3.128, 4.802, 19.768], [0.437, 1.44, 19.812], [1.987, 1.295, 18.466], [8.024, 8.551, 16.55], [10.748, 10.144, 23.237], [4.383, 6.626, 19.526], [1.398, 8.393, 23.658], [1.392, 1.397, 23.66], [5.498, 3.145, 23.237], [5.907, 6.494, 18.07], [1.396, 4.893, 23.658], [8.341, 4.835, 19.944], [4.205, 8.396, 23.601], [4.684, 10.115, 19.556], [10.747, 3.146, 23.235], [7.023, 8.212, 18.282], [5.656, 5.004, 20.001], [7.291, 1.468, 18.236], [6.972, 10.144, 21.839], [9.495, 6.647, 21.65], [8.954, 10.542, 17.954], [8.946, 6.372, 14.716], [3.378, 3.044, 16.06], [0.454, 7.176, 17.936], [4.99, 2.208, 15.638], [2.583, 1.142, 16.367], [8.932, 10.186, 16.205], [3.672, 2.584, 17.924], [10.866, 4.989, 19.549], [1.753, 8.307, 18.84], [3.269, 4.698, 16.775], [5.416, 5.098, 13.859], [6.259, 10.11, 18.145], [5.928, 0.799, 15.178], [0.633, 10.046, 14.559], [1.779, 3.104, 15.229], [8.359, 8.408, 19.837], [3.844, 10.042, 13.681], [5.167, 6.75, 14.175], [4.042, 4.149, 14.451], [6.967, 5.087, 18.734], [2.347, 9.522, 15.026], [5.562, 0.488, 13.454]]}, "run_times": ["melt and quench of 2 cells with the learned potential PET-MAD, 64 runs (167 atoms): 2,477 to 5,431 s each on 4 vCPUs (AMD EPYC, Intel Xeon).", "r²SCAN relaxation, 128 runs (167 atoms): 90 to 1,024 s each on 16 vCPUs (AMD EPYC, Intel Xeon).", "HSE06 single point, 4 runs (167 atoms): 403 to 511 s each on 16 vCPUs (AMD EPYC)."]}